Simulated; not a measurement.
{"formula": "LaB5O9", "space_group": "P2_1/c", "property": "electronic permittivity and Born charges", "method": {"name": "HSE06 perturbation theory, with the ions held, on the structure from r²SCAN", "program": "dft", "known_error": "In our tests of HSE06 on 19 crystals without moments, the electronic permittivity was typically 2% from the measured one, and at worst 35% too low."}, "notes": ["The indices and the reflectance, at normal incidence, hold well below the gap and above the vibrations, and the polarisability is by Clausius and Mossotti's relation. A single permittivity is a mean over directions, and the single index and the reflectance follow from the mean electronic permittivity. The principal indices are listed lowest first, and the birefringence is their spread.", "Tensors have x along a and y in the plane of a and b, and a Born tensor is that of the atom at its site's listed position, with a row for each direction of the field. An element's sites are numbered in the structure's order.", "The structure's stability wasn't tested in HSE06.", "The remaining notes are on the crystal's structure and ground state.", "The gap in r²SCAN is typically 20 to 30% too narrow, by our tests."], "values": {"electronic_permittivity": 2.89, "refractive_index": 1.7, "principal_refractive_indices": [1.691, 1.693, 1.718], "birefringence": 0.027, "reflectance_below_the_gap": 0.067, "electronic_polarisability_Å3_per_formula_unit": 13.8, "electronic_permittivity_tensor": [[2.86, 0, 0], [0, 2.87, 0], [0, 0, 2.95]], "born_charges_e": [{"site": "La", "mean": 4.15, "tensor": [[4.02, -0.08, -0.08], [-0.12, 4.13, 0.23], [-0.1, 0.29, 4.3]]}, {"site": "B1", "mean": 2.34, "tensor": [[2.82, 0.54, 0.28], [0.47, 1.59, -0.21], [0.34, -0.49, 2.6]]}, {"site": "B2", "mean": 2.57, "tensor": [[2.59, 0.17, -0.03], [0.07, 2.4, 0.18], [-0.09, -0.02, 2.7]]}, {"site": "B3", "mean": 2.11, "tensor": [[2.54, 0.5, -0.4], [0.47, 1.91, 0.81], [-0.22, 0.91, 1.89]]}, {"site": "B4", "mean": 2.19, "tensor": [[1.02, -0.31, 0.38], [-0.51, 2.67, -0.16], [0.49, 0.28, 2.9]]}, {"site": "B5", "mean": 2.53, "tensor": [[2.53, 0.01, 0.16], [-0.03, 2.77, 0.18], [-0.07, 0.19, 2.28]]}, {"site": "O1", "mean": -1.8, "tensor": [[-2.12, -0.07, -0.64], [-0.03, -1.9, -0.16], [-0.57, -0.09, -1.38]]}, {"site": "O2", "mean": -1.72, "tensor": [[-1.83, 0.1, 0.22], [0.05, -1.52, 0.71], [0.19, 0.77, -1.82]]}, {"site": "O3", "mean": -1.73, "tensor": [[-1.53, -0.1, 0.33], [-0.1, -1.65, -0.67], [0.29, -0.74, -2.01]]}, {"site": "O4", "mean": -1.59, "tensor": [[-0.93, 0.05, -0.19], [0.05, -1.23, 0.14], [-0.34, 0.17, -2.61]]}, {"site": "O5", "mean": -1.92, "tensor": [[-1.02, 0.12, 0.24], [0.13, -2.57, 0.36], [0.27, 0.27, -2.18]]}, {"site": "O6", "mean": -1.79, "tensor": [[-2.43, -0.52, 0.14], [-0.38, -1.38, 0.25], [0.18, 0.29, -1.55]]}, {"site": "O7", "mean": -1.8, "tensor": [[-1.12, 0.5, -0.26], [0.58, -2.24, 0.74], [-0.25, 0.56, -2.05]]}, {"site": "O8", "mean": -1.69, "tensor": [[-2.13, 0.36, -0.05], [0.37, -1.8, 0.46], [-0.05, 0.5, -1.14]]}, {"site": "O9", "mean": -1.84, "tensor": [[-2.41, 0.05, -0.1], [0.09, -1.19, -0.24], [-0.06, -0.15, -1.91]]}]}, "structure": {"cell": {"a": 6.45, "b": 11.719, "c": 8.182, "beta": 105.12}, "sites": [["La", "4e", 0.2494, 0.1742, 0.3582], ["B", "4e", 0.1457, 0.0351, 0.7447], ["B", "4e", 0.1886, 0.6299, 0.9083], ["B", "4e", 0.2262, 0.7482, 0.1695], ["B", "4e", 0.2889, 0.0539, 0.0446], ["B", "4e", 0.4821, 0.5983, 0.7738], ["O", "4e", 0.0674, 0.5254, 0.8386], ["O", "4e", 0.1115, 0.7222, 0.7823], ["O", "4e", 0.1379, 0.6601, 0.0659], ["O", "4e", 0.2194, 0.5137, 0.4025], ["O", "4e", 0.2402, 0.1663, 0.0466], ["O", "4e", 0.2792, 0.0999, 0.6758], ["O", "4e", 0.4011, 0.0095, 0.1973], ["O", "4e", 0.4127, 0.699, 0.6629], ["O", "4e", 0.4161, 0.6127, 0.9302]], "relaxed_in": "r²SCAN", "starting_structure": "a measured one from the Crystallography Open Database"}, "ground_state": {"method": "r²SCAN", "program": "dft", "energy_above_hull_meV_per_atom": 0, "magnetic_order": "none"}, "run_times": {"this_property": ["HSE06 single point (60 atoms, 6 k-points): 31 s on 16 vCPUs (Intel Xeon).", "HSE06 DFPT permittivity and Born charges with their ground state (60 atoms, 6 k-points, further k-points of its own for the field's response): 2.8 min on 32 vCPUs (AMD EPYC).", "Together these used 99 vCPU-minutes."]}}